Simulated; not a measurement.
{"formula": "Fr3IF2", "space_group": "Immm", "property": "electric field gradients and quadrupole couplings", "method": {"name": "r²SCAN+rVV10", "program": "dft", "known_error": "In our tests on 74 crystals, 83 quadrupole couplings of various elements lay typically 10% from the measured ones, and within 25% four times in five, though small ones can be far off."}, "notes": ["The gradients are for atoms at rest. Vzz is the tensor's principal value of largest size. A coupling is the size of eQVzz/h, for the isotope's tabulated quadrupole moment Q (Stone, IAEA, INDC(NDS)-0833, 2021). A site's number counts its element's sites in the structure's order.", "Spin–orbit coupling is left out, which can move the gradients at and beside I. In our tests it moved some heavy elements' by next to nothing, and Bi's in Bi₂Se₃ by over half.", "We haven't compared a gradient at Fr1 and Fr2 with measurement, so the known error doesn't cover it.", "The remaining notes are on the crystal's structure and ground state.", "Nearly all the compounds of Fr from which the hull is built are copies of like elements' compounds, so a missing competing phase is likelier than usual.", "The gap of a halide in r²SCAN+rVV10 is typically 25 to 35% too narrow, by our tests.", "With spin–orbit coupling a gap in r²SCAN+rVV10 is usually too narrow, so it needn't be nearer the real one than the gap without."], "structure": {"cell": {"a": 5.166, "b": 6.036, "c": 14.973}, "sites": [["Fr", "2a", 0, 0, 0], ["Fr", "4j", 0.5, 0, 0.2871], ["I", "2c", 0.5, 0.5, 0], ["F", "4i", 0, 0, 0.1935]], "relaxed_in": "r²SCAN+rVV10", "starting_structure": "a guess, made by putting other elements into another crystal's structure, with its cell estimated from like compounds, by learned potentials and a fit to DFT's volumes"}, "values": {"sites": {"Fr1": {"Vzz_1e21_V_per_m2": -32.8, "asymmetry": 0.12}, "Fr2": {"Vzz_1e21_V_per_m2": 21.8, "asymmetry": 0.28}, "I": {"Vzz_1e21_V_per_m2": 1.51, "asymmetry": 0.64, "Vzz_axis": "along b", "isotope": "127I", "quadrupole_coupling_size_MHz": 25.2, "highest_NQR_line_MHz": 7.08}, "F": {"Vzz_1e21_V_per_m2": -0.3, "asymmetry": 0.7}}}, "ground_state": {"method": "r²SCAN+rVV10", "program": "dft", "energy_above_hull_meV_per_atom": 30, "magnetic_order": "none"}, "notes_on_the_results": {"notes": ["By Löwdin's projections, I's p orbital along the axis of Vzz holds 1.90 electrons, and the two across it 1.91 each on average. These counts move charge from anions to cations, so they compare only between sites with like neighbours, and to about 0.03 electron. In our tests an imbalance of under 0.2 electron followed the gradient poorly."]}, "run_times": {"this_property": ["r²SCAN+rVV10 single point with electric field gradients (6 atoms, 200 k-points): 38 s on 4 vCPUs (Intel Xeon).", "r²SCAN+rVV10 single point (6 atoms, 200 k-points): 43 s on 4 vCPUs (Intel Xeon).", "Together these used 5.4 vCPU-minutes."]}}